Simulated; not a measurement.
{"formula": "AsI3", "space_group": "R-3", "property": "relaxed structure and ground state", "method": {"name": "rev-vdW-DF2", "program": "VASP 6.6.1", "in_general": "The crystal is relaxed with density functional theory in VASP, a plane-wave PAW code, using rev-vdW-DF2, a nonlocal van der Waals functional, with spin. DFT starts from a learned potential's guess (PET-MAD or PET-OMat) where that lies near the starting structure, and from the starting structure too where the guess goes far. A few collinear magnetic orders are tried wherever a moment survives, and the relaxation keeps the starting symmetry unless such an order lowers it. All this is at 0 K, for perfectly ordered crystals, without zero-point energy, spin–orbit coupling or a Hubbard U. VASP gives the energies, forces and stresses, and our own optimiser moves the atoms and the cell, with the stress corrected for the finite cutoff.", "caveats": ["Spin–orbit coupling, which is left out, may narrow this gap. In our tests on 207 iodides, pooled over methods from PBE and r²SCAN to hybrids and G₀W₀, it took 0.2 eV off the gap in the median, and up to 0.5."]}, "values": {"volume_Å3_per_atom": 36.92, "density_g_per_cm3": 5.12, "formation_energy_eV_per_atom": -0.188, "band_gap_eV": 1.93, "least_direct_gap_eV": 1.96, "magnetic_order": "none"}, "structure": {"cell": {"a": 7.127, "c": 20.143}, "sites": [["As", "6c", 0, 0, 0.1706], ["I", "18f", 0.0072, 0.3301, 0.7498]], "relaxed_in": "rev-vdW-DF2", "starting_structure": "a measured one from the Crystallography Open Database", "before_relaxation": {"space_group": "R-3", "cell": {"a": 7.208, "c": 21.436}, "sites": [["As", "6c", 0, 0, 0.1985], ["I", "18f", 0, 0.3182, 0.7489]]}}, "measured": ["Measured at an unlisted temperature: a = 7.208 Å and c = 21.436 Å (Trotter, Zeitschrift für Kristallographie 121, 81, 1965; COD 9008097). The relaxed volume is 8.1% smaller. In the measured cell, the relaxed fractional coordinates put every atom within 0.60 Å of its measured place."], "notes_on_the_results": {"notes": ["Relaxed AsI₃: space group R-3, 8 atoms in the primitive cell, 36.92 Å³ per atom, 5.12 g/cm³", "Neighbours: As has 6 I (3 at 2.83 and 3 at 2.95 Å) [AsI₆ octahedron]. I has 2 As at 2.83 and 2.95 Å (91° apart).", "The strongest bonds, judged by their lengths, form layers, and the shortest contact between those is I–I at 4.10 Å.", "DFT ends in this structure from a learned potential's guess, which lay near the starting structure.", "Formation energy: −0.188 eV per atom, from grey As (space group R-3m) and solid I₂ (space group Cmce).", "Magnetism: no moments survive from a start with parallel spins.", "Band gap (rev-vdW-DF2): 1.93 eV, indirect, from a point near k = (0.29, −0.24, 0.28) to a point near k = (0.29, −0.14, 0.25). At their nearest, the two edges' k-points lie 0.10 Å⁻¹ apart. The least direct gap is 1.96 eV, at a point near k = (0.29, −0.16, 0.31). Spin–orbit coupling, which is left out, may narrow this gap. In our tests on 207 iodides, pooled over methods from PBE and r²SCAN to hybrids and G₀W₀, it took 0.2 eV off the gap in the median, and up to 0.5. Here k is in the reciprocal axes of the conventional cell."]}, "run_times": {"this_calculation": ["VASP, rev-vdW-DF2 single point (8 atoms, 16 k-points, spin-polarised, light settings): 31 s on 16 vCPUs (Intel Xeon).", "The learned potential PET-OMat, finite-difference Hessian to precondition DFT's relaxation, 3 runs (8 atoms): 8 to 12 s each on 4 vCPUs (AMD EPYC), summing to 32 s.", "VASP, rev-vdW-DF2 relaxation, 3 runs (8 atoms): from 81 s (16 k-points, 3 steps) to 5.1 min (16 k-points, 10 steps) on 16 vCPUs (AMD EPYC), summing to 8.9 min.", "VASP, rev-vdW-DF2 single point with band energies (8 atoms, 50 k-points, bands at 185 k-points): 3.0 min on 16 vCPUs (AMD EPYC).", "Together these used 3.4 vCPU-hours."]}}